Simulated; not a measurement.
{"formula": "Zn2AlO2N", "space_group": "Cmc2_1", "property": "point defect", "of": {"defect": "Tm on Zn's site"}, "method": {"name": "r²SCAN supercell at one k-point, searched from several starting structures in PBEsol, corrected for its size, and set against HSE06's band edges, with the 4f electrons of Tm held in the core, as many as Tm³⁺ has", "program": "VASP 6.6.1, with our DFT code for the band edges and the permittivity, and pydefect 0.10.1 for the correction", "known_error": "This sort of defect wasn't checked systematically, but donors' levels deeper than 0.1 eV were 0.4 eV from measured ones on average, and anion vacancies' 0.6 eV; any level at which the 4f shell of Tm gains or loses an electron is missing, and so is any charge that needs one; formation energies were 0.5 eV off for Schottky and Frenkel pairs, nearly all in halides, and a like calculation of neutral oxygen vacancies was 0.8 eV off."}, "notes": ["Charges from +1 to −1 were calculated, in a supercell of 72 atoms whose images lie 9.5 Å apart. There, at one mean-value k-point, away from Γ, VASP relaxed eleven defect structures with PBEsol, and then, with r²SCAN, the best at each charge that the defect held. A relaxation stops, often at its first step in the second functional, once it is predicted to gain under 4 meV more in the first or 8 meV in the second, and that gain is counted. One that runs out of steps may have up to 50 meV left. The size correction (after Kumagai and Oba) uses a static permittivity of 8.0 to 10.1 by axis.", "The remaining notes are on the crystal's structure and ground state.", "The gap of an oxide of Zn, Cd, In or tetravalent Sn in r²SCAN is often half the real one."], "caution": "Some of these results are doubtful; see the notes after them.", "values": {"host_band_gap_eV": 3.31, "stable_charges": [1, 0], "transition_levels": [{"charges": "+1/0", "above_valence_band_eV": 3.26, "below_conduction_band_eV": 0.05, "kind": "shallow donor"}], "formation_energy_with_fermi_level_at_valence_band_top_eV": {"+1": -0.97, "0": 2.29}, "formation_energy_with_fermi_level_in_mid_gap_eV": 0.68, "growth_for_these_energies": {"chemical_potentials_from_elements_at_0_K_eV": {"Tm": -4.99, "Zn": 0.0}, "in_equilibrium_with": ["the phases into which the crystal would decompose, in its place", "elemental Zn", "solid Zn₃N₂ from the Materials Project", "solid ZnAl₂O₄ from the Materials Project", "solid Tm₃Al₅O₁₂ from the Materials Project", "solid ZnAlON from OQMD"]}}, "structure": {"cell": {"a": 9.463, "b": 5.531, "c": 5.169}, "sites": [["Zn", "8b", 0.1594, 0.1751, 0], ["Al", "4a", 0, 0.3406, 0.4963], ["O", "8b", 0.1551, 0.1761, 0.6045], ["N", "4a", 0, 0.3548, 0.1405]], "relaxed_in": "r²SCAN", "starting_structure": "a calculated one from the Alexandria database"}, "ground_state": {"method": "r²SCAN", "program": "our DFT code", "energy_above_hull_meV_per_atom": 10, "magnetic_order": "none"}, "notes_on_the_results": {"notes": ["Aligned by the mean electrostatic potential, HSE06's valence-band top lies 0.75 eV below r²SCAN's, and its conduction-band bottom 0.25 eV above r²SCAN's, whose gap is 2.31 eV with the supercell's settings. Unless it is said below, a deep level stays put while those edges move, so its depth changes by that edge's shift.", "The level (+1/0) is shallow: no deeper state of its electron was found by a search that began in PBEsol, and a hydrogen-like model with a calculated band mass of 0.28 free-electron masses binds it by roughly 0.049 eV.", "At a charge of +1, it has 3 O at 2.09 to 2.13 Å and 1 N at 2.11 Å, where Zn had 1 N at 1.95 Å and 3 O at 2.01 to 2.04 Å.", "By these energies the crystal can't form from N₂ and O₂ at 1000 K and 1 bar (−1.03 eV for N and −1.10 eV for O), so, of the growths that its competing phases allow, the one that needs the least of those gases is taken, whether or not it is the best. These energies put the crystal 10 meV per atom above its competing phases of other formulas, which is within the functional's error, so it is taken as level with them, which narrows the chemical potentials' range or fixes them.", "The 4f electrons of Tm are held in the core, so any band edge, level or trapping that they would bring is left out. At a charge of −1 the extra electrons spread widely from each of the search's usual starting structures that settled in PBEsol, whose conduction band lies too low. So four distorted starting structures were relaxed again at a k-point where that band lies 1.16 eV higher. The lowest structure that kept those electrons localised was relaxed in r²SCAN at the usual k-point, but gave no such state there. A DX centre isn't ruled out.", "These numbers aren't settled, and are only for information. With the Fermi level at the valence-band top, the formation energy came out at 8.06 eV at a charge of −1.", "With the Fermi level less than 0.97 eV above the valence-band top its energy is below zero, so it would form until it had pushed the Fermi level back.", "Only the nearest neighbours are listed, so longer bonds may be left out. HSE06 often makes so wide a gap too narrow, by a few tenths of an eV or, in the widest, by over 2 eV, so levels may lie further from one edge or both than is given, and one just inside the true gap may be missed. The edges' error also passes into the formation energies of charged states, and of those with a shallow or localised carrier."]}, "run_times": {"this_property": ["Our DFT code, r²SCAN single point (12 atoms, 72 k-points): 8 s on 4 vCPUs (AMD EPYC).", "Our DFT code, HSE06 single point with band energies (12 atoms, 105 k-points, bands at 4 k-points): 80 s on 16 vCPUs (AMD EPYC).", "Our DFT code, r²SCAN single point with band energies (12 atoms, 126 k-points, bands at 4 k-points): 25 s on 4 vCPUs (Intel Xeon Platinum 8259CL).", "Our DFT code, r²SCAN DFPT Γ-point phonons, permittivity and Born charges with their ground state (12 atoms, 120 k-points, further k-points of its own for the field's response): 38 s on 16 vCPUs (AMD EPYC).", "pydefect, finite-size charge corrections, 11 runs: 2 to 3 s each on 4 vCPUs, summing to 24 s.", "Its runs, timed or not, include those on the perfect crystal, and any on an element, but not those behind its hull of competing phases."]}}